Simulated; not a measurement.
{"formula": "BaGa3", "space_group": "P6_3/mmc", "property": "plasma frequency and Fermi velocity", "method": {"name": "r²SCAN", "program": "The DFT code and BoltzTraP2 26.3.1", "known_error": "In our tests on 28 metals, its plasma frequencies missed the measured ones by 13% in the median and were mostly too high, most of all in the magnets Fe and FeSn, at 1.7 and 2.6 times the measured."}, "notes": ["BoltzTraP2 interpolated the bands from 231 irreducible k-points. The sums over the Fermi surface are at 300 K, without spin–orbit coupling. The plasma frequency is Drude's, unscreened. All electrons are taken to have one mean free path λ, which isn't calculated. Correlations that make electrons heavier are left out."], "structure": {"cell": {"a": 7.332, "c": 4.481}, "sites": [["Ba", "2c", "1/3", "2/3", 0.25], ["Ga", "6h", 0.8737, 0.7474, 0.25]], "relaxed_in": "r²SCAN", "starting_structure": "a calculated one from the Alexandria database"}, "values": {"plasma_frequency_eV": 4.13, "rms_fermi_velocity_1e5_m_per_s": 4.99, "resistivity_times_mean_free_path_1e-16_ohm_m2": 16.3, "lowest_plasma_frequency_eV": 2.42, "highest_plasma_frequency_eV": 6.28, "resistivity_times_mean_free_path_along_best_axis_1e-16_ohm_m2": 8.08, "resistivity_times_mean_free_path_along_worst_axis_1e-16_ohm_m2": 33.0}, "ground_state": {"method": "r²SCAN", "program": "dft", "energy_above_hull_meV_per_atom": 101, "magnetic_order": "none"}, "notes_on_the_results": {"notes": ["The plasma frequency is 2.42 eV in the ab plane and 6.28 along c, with a root mean square of 4.13. On their own k-mesh, these sums have 0.68 states per eV and atom at the Fermi level.", "The resistivity times λ is 33.0 × 10⁻¹⁶ Ω m² in the ab plane and 8.08 along c, with a harmonic mean of 16.3."]}, "run_times": {"this_property": ["r²SCAN single point with band energies, 2 runs (8 atoms, 243 k-points): 13 s (bands at 48 k-points) and 20 s (bands at 96 k-points) on 4 vCPUs (AMD EPYC).", "r²SCAN single point with band energies, 3 runs (8 atoms, 243 k-points): from 7 s to 14 s (both of those: bands at 320 k-points) on 16 vCPUs (AMD EPYC), summing to 31 s.", "BoltzTraP2, band interpolation and Boltzmann transport, 3 runs (8 atoms, 5 bands): from 3 s (48 irreducible k-points) to 4 s (231 irreducible k-points) on 4 vCPUs (AMD EPYC), summing to 11 s.", "Together these used 11 vCPU-minutes."]}}